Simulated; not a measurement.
{"formula": "CoGaO3", "space_group": "R-3", "property": "refractive index and optical absorption", "method": {"name": "r²SCAN+U by independent particles, moved to HSE06's gap, without excitons, local fields, phonons or spin–orbit coupling", "program": "dft"}, "notes": ["The onsets share the error of HSE06's gap. In our tests on eight compounds of Cr, Fe, Co or Ni without moments, HSE06's gap was always wider than the measured one, by 0.5 to 2.3 eV, about as much as it lay above plain r²SCAN's.", "Coordinates of k are in the reciprocal axes of the conventional cell.", "The remaining notes are on the crystal's structure and ground state.", "In a compound of low-spin Fe, Co or Ni without moments, the gap in r²SCAN+U can be too wide as well as too narrow."], "caution": "Some of these results are doubtful; see the notes after them.", "structure": {"cell": {"a": 4.884, "c": 13.201}, "sites": [["Co", "6c", 0, 0, 0.1569], ["Ga", "6c", 0, 0, 0.3605], ["O", "18f", 0.0096, 0.3073, 0.7518]], "relaxed_in": "r²SCAN+U (U = 2.3 eV on Co)", "starting_structure": "a calculated one from the Alexandria database"}, "values": {"refractive_index_at_long_wavelengths": 2.24, "electronic_permittivity": 5.03, "refractive_index_at_589_nm": 2.32, "refractive_index_at_589_nm_by_polarisation": {"across c": 2.33, "along c": 2.32}, "birefringence_at_long_wavelengths": 0.014, "birefringence_at_589_nm": 0.011, "abbe_number": 20, "onset_of_direct_absorption_at_1_per_μm_eV": 4.24, "onset_above_band_gap_eV": 0.12, "onset_of_direct_absorption_at_10_per_μm_eV": 4.43, "direct_absorption_at_589_nm_per_μm": 0, "efficiency_of_an_ideal_solar_cell_0.5_μm_thick_by_direct_absorption_percent": 0.0}, "ground_state": {"method": "r²SCAN+U", "program": "dft", "energy_above_hull_meV_per_atom": 48, "magnetic_order": "none"}, "notes_on_the_results": {"notes": ["The shift to HSE06's gap, of 1.31 eV, is probably set by d or f levels. It would then be false for the other transitions, and this spectrum far from the real one.", "Every transition is moved up by 1.31 eV, which makes the least direct gap 4.23 eV, as in HSE06. The band gap in HSE06 is 4.12 eV, and without phonons nothing is absorbed between the two.", "The transition across r²SCAN+U's least direct gap, at a point near k = (0.22, 0.22, 1), is weak: its Kane energy 2|p|²/m is 0.07 eV, as a mean over polarisations (0.11 across c and 0.01 along c). The first transition at that point whose mean Kane energy is 1 eV or more lies 2.96 eV higher.", "The polarisations' onsets lie close together: their spread, from where one reaches 1 per μm to where all do, is 0.04 eV.", "Up to 11 eV, the mean ε₂, smoothed by 0.1 eV, has peaks of 7.3 at 5.2 eV, 6.8 at 6.2 eV and 3.4 at 9.3 eV.", "If this gap lies between the filled and the empty d levels of Co, HSE06 may overstate it, since in pyrite it sets such levels over 1 eV farther apart than GW does (Zhang and Jiang, 2021, Front. Chem. 9, 747972). The onsets would then be too high, and the index too low."], "on_the_method": {"known_error": "In our test on pyrite, in which so large a shift was set by d levels, this method put the edge of absorption over 1 eV too high."}}, "run_times": {"this_property": ["HSE06 single point with band energies (10 atoms, 100 k-points, bands at 5 k-points): 15 s on 16 vCPUs (AMD EPYC).", "r²SCAN+U single point with independent-particle optics (10 atoms, 432 k-points, 82 bands, k·p interpolation between the k-points): 56 s on 4 vCPUs (AMD EPYC).", "r²SCAN+U single point with independent-particle optics (10 atoms, 432 k-points, 1 k-point for the optics, 25 empty bands): 21 s on 4 vCPUs (AMD EPYC).", "Together these used 9.1 vCPU-minutes."]}}